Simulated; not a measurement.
{"formula": "Hf5TiIn2", "space_group": "I4/mmm", "property": "Bader charges", "method": {"name": "r²SCAN, with Bader's analysis of the density", "program": "our DFT code", "known_error": "In our tests on over 100 crystals, our DFT code's and VASP's mean charges of an element differed by 0.01 e in the median, and by about 0.3 e at most, in perchlorates, where our DFT code's match a calculation with all the electrons."}, "notes": ["Sites are numbered by element in the order of the structure's list, and are given only where an element's atoms differ by 0.05 e or more.", "A Bader charge is not an oxidation state: in a salt it's usually smaller, and in an alloy it also counts how the atoms share the space.", "Our own script averages the atoms' charges, and gives any maximum of the density on a bond between two like atoms of a non-metal or metalloid to those atoms.", "Electrons between the atoms, as in an electride, count as an atom's unless the density has a maximum there.", "The values leave out spin–orbit coupling."], "values": {"mean_charges_e": {"Hf": 0.18, "Ti": 0.75, "In": -0.83}, "charges_of_unlike_sites_e": {"Hf1": 0.3, "Hf2": 0.15}, "mean_basin_volumes_Å3": {"Hf": 21.3, "Ti": 14.1, "In": 25.5}}, "structure": {"cell": {"a": 4.346, "c": 18.174}, "sites": [["Hf", "2a", 0, 0, 0], ["Hf", "8g", 0, 0.5, 0.1203], ["Ti", "2b", 0, 0, 0.5], ["In", "4e", 0, 0, 0.2502]], "relaxed_in": "r²SCAN", "starting_structure": "a calculated one from the Alexandria database"}, "ground_state": {"method": "r²SCAN", "program": "our DFT code", "energy_above_hull_meV_per_atom": 45, "magnetic_order": "none"}, "repeats": [{"of": "Bader's analysis", "report": ["The program critic2 divided VASP's r²SCAN density of our DFT code's structure among the atoms by Bader's method.", "Bader charges, in e, as each element's mean: Hf +0.18, Ti +0.73 and In −0.81.", "Where an element's atoms differ, their charges by site are: Hf1 +0.26 and Hf2 +0.16."]}], "run_times": {"this_property": ["Our DFT code, r²SCAN single point with Bader charges (8 atoms, 512 k-points): 49 s on 4 vCPUs (Intel Xeon)."]}}